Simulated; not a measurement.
{"formula": "Ca6Si2Sb", "space_group": "Immm", "property": "optical response and colour of a metal", "method": {"name": "r²SCAN", "program": "dft", "known_error": "In our tests on 21 metals, its reflectance near 633 nm missed the measured one by 4 percentage points in the median, but by 19 to 28 in copper, TiN and AuAl₂, and in an earlier test by 38 in VN."}, "notes": ["The spectrum is that of independent particles, without local fields or spin–orbit coupling. The free electrons' damping isn't calculated, but taken as 0.1 eV. The transitions between bands are smeared by 0.1 eV, and their lifetimes, which would smooth peaks and dips, are left out.", "A reflectance is a flat surface's at normal incidence, and the colour is that of its mirror reflection in daylight. They and ε are means over polarisations. The film is free-standing and has that mean ε, and the sunlight is AM1.5G. The sphere is far smaller than the wavelength, and a value for a range is a mean over photon energy. The dip is the lowest clear local minimum from 390 to 750 nm, and its place is only rough.", "The lowest plasmon is taken as the first energy at which ε₁ rises through zero with an ε₂ under 2, or under 5 if that zero is sharp. The strongest peak of energy loss can lie far higher. Over 8 eV ε₁ often grazes zero, so the plasmon can be many eV wide, and another zero could have counted. Its energy hasn't been tested against measurement."], "structure": {"cell": {"a": 9.655, "b": 10.211, "c": 10.737}, "sites": [["Ca", "8l", 0, 0.2822, 0.2331], ["Ca", "8m", 0.2032, 0, 0.1787], ["Ca", "8n", 0.2736, 0.3125, 0], ["Si", "4g", 0, 0.1208, 0], ["Si", "4i", 0, 0, 0.3895], ["Sb", "2b", 0, 0.5, 0.5], ["Sb", "2d", 0.5, 0, 0.5]], "relaxed_in": "r²SCAN", "starting_structure": "a calculated one from the Alexandria database"}, "values": {"unscreened_plasma_energy_of_free_electrons_eV": 0.95, "polarisation_of_plasmon_and_onset": "none, as they are those of the mean ε", "lowest_plasmon_eV": 12.09, "interband_onset_eV": null, "reflectance_percent": {"450 nm": 48, "550 nm": 37, "633 nm": 38, "650 nm": 39}, "permittivity_at_633_nm": {"ε1": 6.1, "ε2": 11}, "dip_in_reflectance": {"wavelength_nm": 560, "reflectance_percent": 37}, "interband_ε2": {"0.5 eV": 11, "0.75 eV": 5.6, "1 eV": 9.0, "1.25 eV": 11, "1.5 eV": 15, "2 eV": 11, "3 eV": 12, "5 eV": 5.2}, "colour_CIELAB": {"L*": 68, "a*": 4, "b*": -10, "C*": 11}, "sunlight_absorbed_by_an_opaque_piece_percent": 59, "daylight_through_a_10_nm_film_percent": 37, "width_of_hyperbolic_range_eV": 0.0, "absorption_of_a_small_sphere_in_water_um2_per_um3": {"400 to 700 nm": 14, "700 to 1350 nm": 4.6}, "mean_interband_ε2_from_800_to_2500_nm": 9.8}, "ground_state": {"method": "r²SCAN", "program": "dft", "energy_above_hull_meV_per_atom": 89, "magnetic_order": "none"}, "notes_on_the_results": {"notes": ["The free electrons' plasma energy is 0.95 eV (1.0 along a, 1.0 along b and 0.9 along c). With the transitions between bands, the lowest plasmon lies at 12.09 eV, where the mean ε₁ rises through zero and ε₂, with the free electrons' part, is 0.26.", "Up to 8 eV, the mean ε₂ of the transitions between bands has local peaks of 15 at 1.5 eV and 17 at 2.7 eV. It is already over 1 at 0.3 eV, the lowest energy that is looked at, so no onset is given. A clear window, in which it stays under 1 just above the plasmon, is looked for only where the plasmon lies under 5 eV.", "At 633 nm, depending on the polarisation, it reflects 42% along a, 37% along b and 35% along c, a contrast of 7 points.", "The absorption of a small sphere of it in water has no strong, clear peak between 0.5 and 5 eV, but rises to 76 μm² per μm³ by 5 eV. The sphere's plasmon needs ε₁ near −3.5 and a small ε₂.", "From 2.75 eV to 3.47 eV, ε₁ is negative for one polarisation and positive for another, and that is the widest of several such stretches. But to count as hyperbolic it has to be larger in size than ε₂ in both, and no such range is 0.05 eV wide. Within that stretch it comes nearest at 2.86 eV, where ε is 3.1 + 12i along a, 0.35 + 17i along b and −4.1 + 16i along c."]}, "run_times": {"this_property": ["r²SCAN single point with independent-particle optics (18 atoms, 108 k-points, 287 bands, k·p interpolation between the k-points): 62 s on 16 vCPUs (AMD EPYC)."]}}